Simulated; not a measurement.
{"formula": "Sr2NiBiN", "space_group": "P4/mmm", "property": "relaxed structure and formation energy", "method": {"name": "r²SCAN", "program": "dft", "known_error": "On compounds other than oxides and halides in our tests, it missed measured formation enthalpies by 0.06 eV per atom and volumes by 1.6% on average. Its competing phases and elements may have used any of our builds. Put on one zero, their energies agreed within 0.13 meV per atom in nine of ten, but about one magnetic run in fifty ended in another state."}, "notes": ["A learned potential took the relaxation's first steps, and DFT finished it. No distortion of lower symmetry was looked for, except any that an order of spins or orbitals brings, so the crystal may be unstable against one.", "The values with spin–orbit coupling rest on a further run, with no atom moved. All the others leave it out.", "The hull is built from a list of measured and predicted phases of these elements, in the same method. Most of those were relaxed by a learned potential and then loosely by DFT, which in a few left the potential's cell as it was.", "In our tests the cohesive energies of 22 transition metals missed by 0.4 eV per atom on average, and a compound carries its elements' errors in proportion.", "Without spin–orbit coupling, which lowers free atoms of Tl, Pb, Bi and Po, the cohesive energy is too high.", "The states at the Fermi level are averaged over about 0.1 eV.", "Our list of phases has no other structure of this formula, so none was compared."], "structure": {"cell": {"a": 5.752, "c": 3.551}, "sites": [["Sr", "2e", 0, 0.5, 0.5], ["Ni", "1a", 0, 0, 0], ["Bi", "1c", 0.5, 0.5, 0], ["N", "1b", 0, 0, 0.5]], "relaxed_in": "r²SCAN", "before_relaxation": {"source": "a calculated one from the Alexandria database", "space_group": "P4/mmm", "cell": {"a": 5.787, "c": 3.578}, "sites": [["Sr", "2e", 0, 0.5, 0.5], ["Ni", "1a", 0, 0, 0], ["Bi", "1c", 0.5, 0.5, 0], ["N", "1b", 0, 0, 0.5]]}}, "values": {"formation_energy_eV_per_atom": -0.715, "energy_above_hull_meV_per_atom": 78, "cohesive_energy_eV_per_atom": 3.78, "band_gap_eV": 0.0, "states_at_fermi_level_per_eV_per_atom": 0.32, "unenhanced_sommerfeld_coefficient_mJ_per_K2_per_mol_of_atoms": 0.77, "density_g_per_cm3": 6.46, "volume_Å3_per_atom": 23.5, "magnetic_order": "none", "formation_energy_with_spin_orbit_eV_per_atom": -0.71, "band_gap_with_spin_orbit_eV": 0.0, "states_at_fermi_level_with_spin_orbit_per_eV_per_atom": 0.35, "dimensions_of_bonding": 3, "is_polar": false, "nearest_neighbours_Å": {"Ni–N": 1.78, "Sr–N": 2.88, "Sr–Bi": 3.38}, "neighbours": {"Sr": "2 N at 2.88 Å (180° apart), 4 Ni at 3.38 Å and 4 Bi at 3.38 Å", "Ni": "2 N at 1.78 Å (180° apart) and 8 Sr at 3.38 Å", "Bi": "8 Sr at 3.38 Å and 2 Bi at 3.55 Å", "N": "2 Ni at 1.78 Å (180° apart) and 4 Sr at 2.88 Å [NNi₂Sr₄ octahedron, uneven bonds]"}, "shortest_distances_of_other_pairs_Å": {"Sr–Sr": 3.55, "Ni–Ni": 3.55}, "lowest_mixture_of_other_formulas": [{"formula": "SrNiN", "space_group": "Pnma", "share_of_atoms": 0.6, "formation_energy_eV_per_atom": -0.643, "structure_is_from": "the Materials Project"}, {"formula": "SrBi", "space_group": "P-62m", "share_of_atoms": 0.4, "formation_energy_eV_per_atom": -1.019, "structure_is_by_analogy": true}], "energy_above_that_mixture_meV_per_atom": 78}, "notes_on_the_results": {"notes": ["The formation energy is relative to fcc Sr (ferromagnetic in r²SCAN, unlike the real metal; the moments lower that metal by about 8 meV per Sr atom), ferromagnetic fcc Ni, rhombohedral Bi and N₂ molecules.", "No lower state came from starting with parallel or opposed spins. The relaxation ended with a net 0.05 μB in its cell of 5 atoms, which counts as only a trace, so the final run had no spin."]}, "run_times": {"relaxation_and_ground_state": ["The learned potential PET-OMat, first guess at the structure, which DFT may not use (5 atoms): 11 s on 4 vCPUs (Intel Xeon).", "r²SCAN single point, 13 runs: from 4 s (5 atoms, 252 k-points, light settings) to 12 s (10 atoms, 160 k-points, spin-polarised, light settings) on 4 vCPUs, summing to 98 s.", "r²SCAN relaxation, 2 runs (5 atoms, 350 k-points, spin-polarised, 5 steps): 24 s each on 4 vCPUs.", "r²SCAN single point with band energies (5 atoms, 350 k-points, bands at 188 k-points): 7 s on 4 vCPUs (AMD EPYC).", "r²SCAN single point with density of states (5 atoms, 200 k-points, 1,600-point k-mesh for the density of states): 7 s on 4 vCPUs (AMD EPYC).", "r²SCAN+SOC single point with density of states (5 atoms, 200 k-points, 1,600-point k-mesh for the density of states): 18 s on 16 vCPUs (Intel Xeon).", "Together these used 16 vCPU-minutes."]}}